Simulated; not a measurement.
{"material": "BaZn2Si2", "space_group": "I4/mmm (139)", "method": "Plane-wave PAW DFT in our DFT code, on a perfect, fully ordered crystal, which may really be disordered, or stable only at another pressure or temperature. The main method, r²SCAN, relaxed it at 0 K within its space group, and searched its primitive cell for a lower electronic or magnetic state. Its Fermi surface is in r²SCAN, PBEsol, LAK (the meta-GGA of Lebeda, Aschebrock and Kümmel), HSE06 and r²SCAN with spin–orbit coupling, all from that structure and any moments, with no further search. Spin–orbit coupling is left out unless it's named. The interpolated bands were cut into sheets at a row of energies, for a thermal mean at 295 K, and Chambers's formula was summed over the electrons' semiclassical orbits on them, without magnetic breakdown. Except in any section on phonons, the scattering isn't calculated. Every state is assumed to have either the same mean free path λ or the same relaxation time, whose size then cancels from the weak-field Hall coefficient. In r²SCAN, PBEsol, LAK, HSE06 and r²SCAN with spin–orbit coupling the sheets are the program's coarser ones, since the run with the usual ones failed. The Hall tensors for assumed scattering in r²SCAN, PBEsol, LAK, HSE06 and r²SCAN with spin–orbit coupling, at 295 K, and any bands' parts of them, come instead from further runs, in which our own code summed the weak-field limit of Chambers's formula over the sheets' triangles, with no orbits. Those sheets were cut at the usual accuracy, though in PBEsol, LAK, HSE06 and r²SCAN with spin–orbit coupling without the program's optional refinement.", "definitions": "The Hall tensor R is that of E = (R B) × J, and is negative for electrons. Its mean is a third of its trace. The Hall density is 1/|eR|, from that mean, and counts the carriers only for a single round pocket. ρλ is the resistivity times an equal path, and its mean is that of the mean conductivity. The Hall mobility is the size of the mean R over the mean resistivity, so in an anisotropic metal it mixes directions. It's left out where the anisotropy is extreme, or puts it above the mobility for every choice of axes. The ballistic conductance is per area of the named plane. x lies along a, y in the plane of a and b, and z at right angles to both.", "tests": "Our tests, as shares of a Hall tensor's largest component (or of 0.5e-10 m³/C, if that is more), for assumed scattering: in the main method, finer meshes and sheets moved about 4,000 metals' tensors at 0 K by a median 0.3%, about one in 100 by over 10%, and the worst by 56%. Our own sum over the triangles stands in for the orbits where the usual sheets failed, where ρλ differs over tenfold between directions, or where the tensors at 0 and 295 K lie very far apart. In PBEsol, VASP with BoltzTraP2 repeated 131 cells of up to 8 atoms within a median 2.5% for equal paths and 5% for equal times, though a tenth were over about 20% off, and the worst 73%. The finer settings moved the mean transverse magnetoresistance at 100 T nm by a median 0.3% of itself and up to 20%, where it's over 0.001%. HSE06's k-mesh is twice as coarse as the others', and neither it nor the phonons' meshes were tested.", "lab_check": "Our Hall coefficients missed their lab check, which was fixed beforehand for equal paths. In 15 nonmagnetic compounds at room temperature, two of them silicides and none an aluminide, the main method's differed from the measured ones by a median 59%, with one sign wrong, and 5 of 14 elements' signs were wrong too. For equal times the compounds' differed by 57%, with no sign wrong. With the phonons' own scattering they differed by 39%, with no sign wrong, in the 14 that gave a value. Most of the measurements are of films or were read off figures, and three doubtful ones were left out. Other studies of three of our worst misses, which we looked for only afterwards, differ from those used by up to tenfold and lie nearer to ours, so these figures may overstate our errors up to twofold.", "series": ["Crystals in I4/mmm with 1 Ba, 2 Si and 2 X in the primitive cell: Hall coefficients"], "doubts": ["Some of these results are doubtful; see the notes after them."], "with_the_phonons'_scattering": "Its phonons weren't calculated, so its stability is unchecked too.", "Hall_coefficient_at_295_K_for_assumed_scattering_1e-10_m3_C": {"r²SCAN": {"equal_mean_free_paths": {"field along a": 8.06, "field along c": 2.33, "mean": 6.15}, "equal_relaxation_times": {"field along a": 5.81, "field along c": -1.63, "mean": 3.33}}, "PBEsol": {"equal_mean_free_paths": {"field along a": 8.02, "field along c": 1.69, "mean": 5.91}, "equal_relaxation_times": {"field along a": 4.9, "field along c": -1.38, "mean": 2.81}}, "LAK": {"equal_mean_free_paths": {"field along a": 7.79, "field along c": 2.37, "mean": 5.99}, "equal_relaxation_times": {"field along a": 6.15, "field along c": -2.39, "mean": 3.31}}, "HSE06": {"equal_mean_free_paths": {"field along a": 7.69, "field along c": 4.1, "mean": 6.49}, "equal_relaxation_times": {"field along a": 6.01, "field along c": -1.21, "mean": 3.6}}, "r²SCAN with spin–orbit coupling": {"equal_mean_free_paths": {"field along a": 8.2, "field along c": 2.42, "mean": 6.27}, "equal_relaxation_times": {"field along a": 5.75, "field along c": -1.69, "mean": 3.27}}}, "its_mean_for_equal_paths": {"sign": "All 5 methods with a value have it positive, though they share that assumption.", "range_across_methods_1e-10_m3_C": 0.58, "as_percent_of_their_mean_size": 9.4}, "from_that_mean": {"r²SCAN": {"sign": "as of holes", "Hall_density_1e22_per_cm3": 1.01, "Hall_density_per_atom": 0.207, "Hall_mobility_for_each_nm_of_path_cm2_V_s": 2.15}, "PBEsol": {"sign": "as of holes", "Hall_density_1e22_per_cm3": 1.06, "Hall_density_per_atom": 0.216, "Hall_mobility_for_each_nm_of_path_cm2_V_s": 2.22}, "LAK": {"sign": "as of holes", "Hall_density_1e22_per_cm3": 1.04, "Hall_density_per_atom": 0.213, "Hall_mobility_for_each_nm_of_path_cm2_V_s": 1.93}, "HSE06": {"sign": "as of holes", "Hall_density_1e22_per_cm3": 0.961, "Hall_density_per_atom": 0.196, "Hall_mobility_for_each_nm_of_path_cm2_V_s": 2.11}, "r²SCAN with spin–orbit coupling": {"sign": "as of holes", "Hall_density_1e22_per_cm3": 0.995, "Hall_density_per_atom": 0.203, "Hall_mobility_for_each_nm_of_path_cm2_V_s": 2.18}}, "by_band_in_r²SCAN_for_equal_paths": {"about": "The bands near the Fermi level, upwards in energy, but for those with next to no part. Two that a screw axis sticks together on a face of the zone count as one.", "bands": [{"percent_of_the_conductivity": 0.0, "part_of_the_mean_Hall_coefficient_1e-10_m3_C": 0.016}, {"percent_of_the_conductivity": 58.0, "part_of_the_mean_Hall_coefficient_1e-10_m3_C": 13.5}, {"percent_of_the_conductivity": 40.0, "part_of_the_mean_Hall_coefficient_1e-10_m3_C": -6.34}, {"percent_of_the_conductivity": 2.0, "part_of_the_mean_Hall_coefficient_1e-10_m3_C": -0.984}]}, "magnetoresistance": {"about": "The rise of the resistivity in a field, in % and to no finer than 0.001, for equal paths. It depends only on the field times the path. A mean is over fields and currents along x, y and z. These values have no lab check.", "transverse_mean": {"r²SCAN": {"100 T nm": 3.6, "1000 T nm": 69.0}, "PBEsol": {"100 T nm": 3.8, "1000 T nm": 72.0}, "LAK": {"100 T nm": 3.6, "1000 T nm": 71.0}, "HSE06": {"100 T nm": 3.7, "1000 T nm": 75.0}, "r²SCAN with spin–orbit coupling": {"100 T nm": 3.5, "1000 T nm": 69.0}}, "longitudinal_mean": {"r²SCAN": {"100 T nm": 2.2, "1000 T nm": 25.0}, "PBEsol": {"100 T nm": 2.4, "1000 T nm": 28.0}, "LAK": {"100 T nm": 2.0, "1000 T nm": 24.0}, "HSE06": {"100 T nm": 2.1, "1000 T nm": 25.0}, "r²SCAN with spin–orbit coupling": {"100 T nm": 2.0, "1000 T nm": 25.0}}, "in_r²SCAN_at_100_T_nm": {"field along x": {"current along x": 2.8, "current along y": 3.8, "current along z": 3.6}, "field along y": {"current along x": 3.8, "current along y": 2.8, "current along z": 3.6}, "field along z": {"current along x": 3.6, "current along y": 3.6, "current along z": 1.1}}}, "Fermi_surface": {"r²SCAN": {"rho_lambda_1e-16_ohm_m2": {"along a": 25.3, "along c": 38.6, "mean": 28.6}, "mean_speed_1e5_m_s": 8.78, "ballistic_conductance_1e15_S_m2": {"(001)": 0.211, "(100)": 0.289, "(110)": 0.27, "(101)": 0.28, "(111)": 0.269}}, "PBEsol": {"rho_lambda_1e-16_ohm_m2": {"along a": 23.6, "along c": 35.6, "mean": 26.6}, "mean_speed_1e5_m_s": 8.27, "ballistic_conductance_1e15_S_m2": {"(001)": 0.232, "(100)": 0.311, "(110)": 0.292, "(101)": 0.3, "(111)": 0.29}}, "LAK": {"rho_lambda_1e-16_ohm_m2": {"along a": 27.7, "along c": 41.2, "mean": 31.1}, "mean_speed_1e5_m_s": 8.71, "ballistic_conductance_1e15_S_m2": {"(001)": 0.194, "(100)": 0.263, "(110)": 0.248, "(101)": 0.256, "(111)": 0.247}}, "HSE06": {"rho_lambda_1e-16_ohm_m2": {"along a": 27.5, "along c": 40.5, "mean": 30.8}, "mean_speed_1e5_m_s": 9.31, "ballistic_conductance_1e15_S_m2": {"(001)": 0.198, "(100)": 0.264, "(110)": 0.25, "(101)": 0.258, "(111)": 0.249}}, "r²SCAN with spin–orbit coupling": {"rho_lambda_1e-16_ohm_m2": {"along a": 25.5, "along c": 38.9, "mean": 28.8}, "mean_speed_1e5_m_s": 8.74, "ballistic_conductance_1e15_S_m2": {"(001)": 0.209, "(100)": 0.287, "(110)": 0.268, "(101)": 0.278, "(111)": 0.267}}}, "at_0_K": {"Hall_coefficient_1e-10_m3_C": {"r²SCAN": {"equal_mean_free_paths": {"field along a": 11.2, "field along c": 5.69, "mean": 9.34}, "equal_relaxation_times": {"field along a": 6.23, "field along c": -0.524, "mean": 3.98}}}, "largest_change_of_a_component_with_finer_meshes_and_sheets_in_r²SCAN": {"equal_mean_free_paths": {"1e-10_m3_C": 0.047, "percent_of_the_largest_component": 0.4}, "equal_relaxation_times": {"1e-10_m3_C": 0.007, "percent_of_the_largest_component": 0.1}}}, "copper_calculated_likewise": {"Hall_coefficient_at_295_K_1e-10_m3_C": {"with_the_phonons'_scattering": {"r²SCAN": -0.399, "PBEsol": -0.389, "RPBE": -0.477}, "equal_mean_free_paths": {"r²SCAN": -0.357, "PBEsol": -0.358, "LAK": -0.35, "HSE06": -0.375}, "equal_relaxation_times": {"r²SCAN": -0.452, "PBEsol": -0.453, "LAK": -0.444, "HSE06": -0.472}}, "transverse_magnetoresistance_at_100_T_nm_percent": {"r²SCAN": 0.027, "PBEsol": 0.027, "LAK": 0.027, "HSE06": 0.028}}, "structure_in_r²SCAN": {"conventional_cell": {"lengths_A": [4.4938, 4.4938, 10.1167], "angles_deg": [90.0, 90.0, 90.0]}, "primitive_vectors_A": [[-2.2469, 2.2469, 5.0583], [2.2469, -2.2469, 5.0583], [2.2469, 2.2469, -5.0583]], "fractional_sites": [["Ba", 0.0, 0.0, 0.0], ["Zn", 0.75, 0.25, 0.5], ["Zn", 0.25, 0.75, 0.5], ["Si", 0.3794, 0.3794, 0.0], ["Si", 0.6206, 0.6206, 0.0]]}, "notes_on_the_results": {"doubts": ["For a field along at least one axis, the Hall coefficient's sign depends on the scattering."]}, "run_times": ["r²SCAN relaxation of the crystal, with a search for lower electronic states, in our DFT code (5 atoms): 153 s on 32 vCPUs (AMD EPYC).", "r²SCAN Fermi sheets at 295 K, with their orbits in a magnetic field, in our DFT code, in which at least one calculation stopped for want of memory: 35 s on 16 vCPUs (Intel Xeon).", "r²SCAN Fermi sheets at 295 K, with their orbits in a magnetic field, in our DFT code (5 atoms): 67 s on 16 vCPUs (Intel Xeon).", "r²SCAN Fermi sheets at 0 K, with their orbits in a magnetic field, in our DFT code, 2 runs (5 atoms): 36 to 105 s each on 16 vCPUs (Intel Xeon).", "PBEsol Fermi sheets at 295 K, with their orbits in a magnetic field, in our DFT code, in which at least one calculation stopped for want of memory: 64 s on 16 vCPUs (Intel Xeon).", "PBEsol Fermi sheets at 295 K, with their orbits in a magnetic field, in our DFT code (5 atoms): 94 s on 16 vCPUs (Intel Xeon).", "LAK Fermi sheets at 295 K, with their orbits in a magnetic field, in our DFT code, in which at least one calculation stopped for want of memory: 65 s on 16 vCPUs (AMD EPYC).", "LAK Fermi sheets at 295 K, with their orbits in a magnetic field, in our DFT code (5 atoms): 50 s on 16 vCPUs (Intel Xeon).", "HSE06 Fermi sheets at 295 K, with their orbits in a magnetic field, in our DFT code, in which at least one calculation stopped for want of memory: 121 s on 16 vCPUs (Intel Xeon).", "HSE06 Fermi sheets at 295 K, with their orbits in a magnetic field, in our DFT code (5 atoms): 44 s on 16 vCPUs (Intel Xeon).", "r²SCAN with spin–orbit coupling Fermi sheets at 295 K, with their orbits in a magnetic field, in our DFT code, in which at least one calculation stopped for want of memory: 247 s on 16 vCPUs (Intel Xeon).", "r²SCAN with spin–orbit coupling Fermi sheets at 295 K, with their orbits in a magnetic field, in our DFT code (5 atoms): 60 s on 16 vCPUs (AMD EPYC).", "r²SCAN Fermi sheets at 295 K, for the sum over their triangles, in our DFT code (5 atoms): 203 s on 16 vCPUs (Intel Xeon).", "PBEsol Fermi sheets at 295 K, for the sum over their triangles, in our DFT code (5 atoms): 41 s on 16 vCPUs (Intel Xeon).", "LAK Fermi sheets at 295 K, for the sum over their triangles, in our DFT code (5 atoms): 28 s on 16 vCPUs (AMD EPYC).", "HSE06 Fermi sheets at 295 K, for the sum over their triangles, in our DFT code (5 atoms): 41 s on 16 vCPUs (AMD EPYC).", "r²SCAN with spin–orbit coupling Fermi sheets at 295 K, for the sum over their triangles, in our DFT code (5 atoms): 131 s on 16 vCPUs (Intel Xeon)."]}